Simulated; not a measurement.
{"formula": "SrHfO3", "space_group": "Pnma", "property": "point defect", "of": {"defect": "Sr vacancy"}, "method": {"name": "r²SCAN supercell at one k-point, searched from several starting structures in PBEsol, corrected for its size, and set against HSE06's band edges, with the energies of the states that are stable or nearly so from a larger supercell of 200 atoms", "program": "VASP 6.6.1, with our DFT code for the band edges and the permittivity, and pydefect 0.10.1 for the correction", "known_error": "This sort of defect wasn't checked systematically, but donors' levels deeper than 0.1 eV were 0.4 eV from measured ones on average, and anion vacancies' 0.6 eV, and localised holes were up to 0.8 eV too deep; formation energies were 0.5 eV off for Schottky and Frenkel pairs, nearly all in halides, and a like calculation of neutral oxygen vacancies was 0.8 eV off; those tests had no larger supercell."}, "notes": ["Charges from +2 to −2 were calculated, in a supercell of 80 atoms whose images lie 11.5 Å apart. There, at one mean-value k-point, away from Γ, VASP relaxed 42 defect structures with PBEsol, and then, with r²SCAN, the best at each charge that the defect held. A relaxation stops, often at its first step in the second functional, once it is predicted to gain under 4 meV more in the first or 8 meV in the second, and that gain is counted. One that runs out of steps may have up to 50 meV left. The size correction (after Kumagai and Oba) uses a static permittivity of 27 to 31 by axis.", "The remaining notes are on the crystal's structure and ground state.", "The gap in r²SCAN is typically 20 to 30% too narrow, by our tests.", "With spin–orbit coupling a gap in r²SCAN is usually too narrow, so it needn't be nearer the real one than the gap without."], "caution": "Some of these results are doubtful; see the notes after them.", "structure": {"cell": {"a": 5.798, "b": 8.164, "c": 5.768}, "sites": [["Sr", "4c", 0.0264, 0.25, 0.4943], ["Hf", "4a", 0, 0, 0], ["O", "4c", 0.4849, 0.25, 0.5694], ["O", "8d", 0.2176, 0.5365, 0.7175]], "relaxed_in": "r²SCAN", "starting_structure": "a calculated one from the Materials Project"}, "values": {"host_band_gap_eV": 5.86, "stable_charges": null, "transition_levels": [{"charges": "+2/+1", "above_valence_band_eV": 0.55, "below_conduction_band_eV": 5.31}, {"charges": "+1/0", "above_valence_band_eV": null, "below_conduction_band_eV": null}, {"charges": "0/-1", "above_valence_band_eV": null, "below_conduction_band_eV": null}, {"charges": "-1/-2", "above_valence_band_eV": 1.09, "below_conduction_band_eV": 4.77, "kind": "hole localised at the defect"}], "formation_energy_with_fermi_level_at_valence_band_top_eV": {"+2": 3.09, "+1": 3.63, "0": null, "-1": 4.73, "-2": 5.82}, "formation_energy_with_fermi_level_in_mid_gap_eV": -0.04, "growth_for_these_energies": {"favours_the_defect": "most", "chemical_potentials_from_elements_at_0_K_eV": {"Sr": -5.75}, "in_equilibrium_with": ["O₂ gas at 1000 K and 1 bar", "solid HfO₂ from the Materials Project"]}, "opposite_growth": {"chemical_potentials_from_elements_at_0_K_eV": {"Sr": 0.0}, "in_equilibrium_with": ["elemental Sr"], "adds_to_formation_energy_eV": 5.75}, "unpaired_electrons": {"+2": 0, "+1": 1, "0": 0, "-1": 1, "-2": 0}, "capture_of_a_carrier": {"charge_before": -1, "captures": "electron", "zero_phonon_line_eV": 4.77, "relaxation_energy_eV": 1.28, "mean_phonon_energy_meV": 49, "huang_rhys_factor": 26.3, "classical_barrier_to_nonradiative_capture_eV": 2.38, "emission_peak_if_radiative_eV": 3.49, "emission_width_at_300_K_eV": 0.68}}, "ground_state": {"method": "r²SCAN", "program": "our DFT code", "energy_above_hull_meV_per_atom": 0, "magnetic_order": "none"}, "notes_on_the_results": {"notes": ["Aligned by the mean electrostatic potential, HSE06's valence-band top lies 0.72 eV below r²SCAN's, and its conduction-band bottom 0.36 eV above r²SCAN's, whose gap is 4.77 eV with the supercell's settings. These values leave out spin–orbit coupling, which narrows the ground state's gap by 0.11 eV. Unless it is said below, a deep level stays put while those edges move, so its depth changes by that edge's shift.", "With r²SCAN, VASP also relaxed the states that are stable or nearly so in a larger supercell, of 200 atoms whose images lie 15.3 Å apart, and corrected them likewise. That changed their energies by +0.17 eV at +2, −0.02 eV at +1, −0.01 eV at 0, 0.00 eV at −1 with the hole trapped and −0.05 eV at −2. The results include those changes, while the structures, the relaxation that follows a capture and any other state's energy are the first cell's. Counting from the valence-band top, the first cell alone gave (+2/−1) unsettled at 0.60 eV; (−1/−2) at 1.13 eV. A still larger cell might move (+2/+1) by up to as much again, either way.", "The charges' crossing (+1/−2) lies 0.73 eV above the valence-band top. At the level (−1/−2) the hole is localised on a single O (one with 2 Hf and 3 Sr neighbours). Its energy is taken from the orbital that it empties, in the distorted cell with that orbital filled, since r²SCAN would spread it out, and moves with the valence-band top from r²SCAN to HSE06.", "At a charge of −2, its 8 nearest O (at first 2.53 to 2.89 Å away) move about 0.15 Å outwards. At a charge of +1, with one unpaired electron and 79% of the atoms' spin on two O, one O atom nearby moves 1.4 Å, and then has 1 O at 1.36 Å. At a charge of +2, one O atom nearby moves 2.0 Å, and then has 2 O at 1.49 Å. At a charge of −1 the defect has the localised hole. 75% of its orbital is on one O. The O's 2 bonds to Hf, of 2.03 Å, lengthen by 0.15 Å, and its 3 bonds to Sr, of 2.68 to 3.09 Å, lengthen by between 0.02 and 0.21 Å.", "At a charge of −1 the defect can capture an electron from the conduction-band bottom, which frees 4.77 eV. The atoms then move, by 3.4 amu^½ Å in mass-weighted distance, and give 1.28 eV to phonons, so the emission peaks at 3.49 eV. Of that relaxation, 0.39 eV is the correction for the cell's size, mostly for the ions' polarisation beyond it. The motion and its forces are only those within the cell. By the forces that set off that motion, the phonons' mean energy is 49 meV, and so the Huang–Rhys factor is 26. That makes the band 0.59 eV wide at half its height in the cold, and 0.68 eV at 300 K. The two states' parabolas cross 2.4 eV up, which is the classical barrier to capture without light. Any error in HSE06's gap passes into these energies. Stiff modes rule the phonons' mean energy, so the Huang–Rhys factor is a lower bound. In our tests in GaN, this method's emission peaks were 0.15 to 0.9 eV too low.", "At a charge of +2 and 0 at least one starting structure didn't settle, or rearranged the whole cell, and is left out. At a charge of 0 or above, the vacancy's holes can bond the anions around it in many ways. So further starting structures brought those anions together, or moved one towards the empty site. The most promising new structures, if any, were also relaxed in r²SCAN, and count where it finds them clearly lower. A still lower one isn't ruled out.", "The closed shell at a charge of 0 came out unstable beside a stable open one, from whose structure it wasn't started. So a lower form or spin of it may have been missed, and its energy and levels aren't settled. With the Fermi level at the valence-band top, Hf on Sr's site and a distant vacancy of Hf together cost 2.1 eV less, so there this vacancy may turn into such a pair. By this method a hole also traps itself in the perfect crystal, by 0.55 eV, so no more than the rest of its depth binds it to the defect.", "These numbers aren't settled, and are only for information. The charges that came out stable are +2, +1, −1 and −2. With the Fermi level at the valence-band top, the formation energy came out at 4.58 eV at a charge of 0. Counted from the valence-band top, the runs put the level (+1/−1) at 0.55 eV.", "O₂ is taken as no richer than at 1000 K and 1 bar, and all else is at 0 K. With the Fermi level less than 2.95 eV below the conduction-band bottom its energy is below zero, so it would form until it had pushed the Fermi level back.", "The level (+2/+1) lies inside r²SCAN's own valence band, and would leave the gap if it moved with that edge to HSE06's. By this method, the last hole at a charge of +2 is bound hardly more deeply, if at all, than one that traps itself in the perfect crystal, which gains 0.55 eV with its self-interaction avoided. So it may belong or pass to the host, and that charge may not be stable. Its structure at a charge of 0 isn't described here, and may differ by bonds that are broken or made. Only the nearest neighbours are listed, so longer bonds may be left out. HSE06 often makes so wide a gap too narrow, by a few tenths of an eV or, in the widest, by over 2 eV, so levels may lie further from one edge or both than is given, and one just inside the true gap may be missed. The edges' error also passes into the formation energies of charged states, and of those with a shallow or localised carrier."]}, "run_times": {"this_property": ["Our DFT code, r²SCAN single point (20 atoms, 36 k-points): 7 s on 4 vCPUs (AMD EPYC 9R45).", "Our DFT code, HSE06 single point with band energies (20 atoms, 24 k-points, bands at 5 k-points): 2.0 min on 16 vCPUs (AMD EPYC).", "Our DFT code, r²SCAN single point with band energies (20 atoms, 64 k-points, bands at 4 k-points): 17 s on 4 vCPUs (AMD EPYC).", "Our DFT code, r²SCAN DFPT Γ-point phonons, permittivity and Born charges with their ground state (20 atoms, 36 k-points, further k-points of its own for the field's response): 66 s on 16 vCPUs (AMD EPYC).", "pydefect, finite-size charge corrections, 44 runs: 2 to 4 s each on 4 vCPUs, summing to 1.8 min.", "Its runs, timed or not, include those on the perfect crystal, and any on an element, but not those behind its hull of competing phases."]}}